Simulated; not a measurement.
{"formula": "SiC", "space_group": "P6_3mc", "property": "a dopant's or impurity's charge states, levels and formation energy", "of": {"defect": "Ca on C's site", "site": ["C", "2b", "1/3", "2/3", 0.4381]}, "series": ["Guests on C's site in SiC (P6_3mc)", "Ca on C's site in different crystals"], "results": {"r²SCAN": {"method": {"name": "r²SCAN supercell at one k-point, searched from several starting structures in PBEsol, corrected for its size, and set against HSE06's band edges, with the energies of the states that are stable or nearly so from a larger supercell of 184 atoms", "program": "VASP 6.6.1 for the supercells and the alignment of the band edges, and our DFT code for the host's permittivities, gap in HSE06 and competing phases, with our own scripts for the search, the relaxations and the size correction", "known_error": "As it's run here, against 16 measured levels of s and p elements on a site (12 in Si or Ge), this method was 0.09 eV off on average, or 7% of the gap (34% at worst), where guessing mid-gap is 31% off. That passed our mark. It gave no value for 2 more. The tests of the method as it's run here weren't blind: the calculation, and our rules for which values count, were refined after results on those cases had been seen, though nothing was fitted to them. Formation energies were checked only for 8 interstitial 3d metals in Si, and were 0.43 eV (16%) from measured ones on average, and mostly too low.", "formation_energies": "They are VASP's, all lowered by 0.12 eV, which is our DFT code's difference from it on single points at a charge of +2, each with its own elements. That is because VASP's PAW files here are lighter."}, "values": {"host_band_gap_in_HSE06_eV": 3.14, "stable_charges": [4, 3, 2, 1, 0, -1, -2], "transition_levels": [{"charges": "+4/+3", "above_valence_band_eV": 0.41, "below_conduction_band_eV": 2.73}, {"charges": "+3/+2", "above_valence_band_eV": 1.06, "below_conduction_band_eV": 2.08}, {"charges": "+2/+1", "above_valence_band_eV": 1.67, "below_conduction_band_eV": 1.47}, {"charges": "+1/0", "above_valence_band_eV": 2.17, "below_conduction_band_eV": 0.97}, {"charges": "0/-1", "above_valence_band_eV": 2.44, "below_conduction_band_eV": 0.7}, {"charges": "-1/-2", "above_valence_band_eV": 3.12, "below_conduction_band_eV": 0.01}], "formation_energy_with_fermi_level_at_valence_band_top_eV": {"+6": 6.92, "+5": 6.26, "+4": 6.06, "+3": 6.47, "+2": 7.52, "+1": 9.19, "0": 11.36, "-1": 13.8, "-2": 16.93}, "formation_energy_with_fermi_level_in_mid_gap_eV": 10.66, "growth_for_these_energies": {"favours_the_defect": "most", "chemical_potentials_from_elements_at_0_K_eV": {"Ca": -0.63, "C": -0.03}, "in_equilibrium_with": ["solid CaSi from the Materials Project"]}, "unpaired_electrons": {"+4": 0, "+3": 1, "+2": 0, "+1": 1, "0": null, "-1": 1, "-2": 0}, "capture_of_a_carrier": {"charge_before": 1, "captures": "hole", "zero_phonon_line_eV": 1.67, "relaxation_energy_eV": 0.33, "mean_phonon_energy_meV": 75, "huang_rhys_factor": 4.4, "classical_barrier_to_nonradiative_capture_eV": 1.35, "emission_peak_if_radiative_eV": 1.34, "emission_width_at_300_K_eV": 0.39}}, "bader_charges": {"method": "Bader's partition of r²SCAN's density in our DFT code, on VASP's structures and spins, in units of e. They are usually much smaller than formal charges.", "by_the_cell's_charge": {"+4": {"guest": 1.27, "atom_that_it_replaces": -2.89, "nearest_neighbours": [{"element": "Si", "count": 5, "mean_charge": 2.69, "in_the_perfect_crystal": 2.89}, {"element": "C", "count": 4, "mean_charge": -2.85, "in_the_perfect_crystal": -2.89}]}, "+3": {"guest": 1.25, "atom_that_it_replaces": -2.89, "nearest_neighbours": [{"element": "Si", "count": 6, "mean_charge": 2.51, "in_the_perfect_crystal": 2.89}, {"element": "C", "count": 4, "mean_charge": -2.9, "in_the_perfect_crystal": -2.89}]}, "+2": {"guest": 1.2, "atom_that_it_replaces": -2.89, "nearest_neighbours": [{"element": "Si", "count": 6, "mean_charge": 2.44, "in_the_perfect_crystal": 2.89}, {"element": "C", "count": 4, "mean_charge": -2.93, "in_the_perfect_crystal": -2.89}]}, "+1": {"guest": 1.17, "atom_that_it_replaces": -2.89, "nearest_neighbours": [{"element": "Si", "count": 6, "mean_charge": 2.36, "in_the_perfect_crystal": 2.89}, {"element": "C", "count": 4, "mean_charge": -2.93, "in_the_perfect_crystal": -2.89}]}, "0": {"guest": 0.93, "atom_that_it_replaces": -2.89, "nearest_neighbours": [{"element": "Si", "count": 6, "mean_charge": 2.34, "in_the_perfect_crystal": 2.89}, {"element": "C", "count": 4, "mean_charge": -2.77, "in_the_perfect_crystal": -2.89}]}, "−1": {"guest": 1.17, "atom_that_it_replaces": -2.89, "nearest_neighbours": [{"element": "Si", "count": 5, "mean_charge": 2.03, "in_the_perfect_crystal": 2.89}, {"element": "C", "count": 5, "mean_charge": -2.92, "in_the_perfect_crystal": -2.89}]}, "−2": {"guest": 1.24, "atom_that_it_replaces": -2.89, "nearest_neighbours": [{"element": "Si", "count": 7, "mean_charge": 2.21, "in_the_perfect_crystal": 2.89}, {"element": "C", "count": 4, "mean_charge": -2.96, "in_the_perfect_crystal": -2.89}]}}}, "second_code": {"method": "Our DFT code repeated the stable states in r²SCAN as single points on VASP's structures and spins, with its own PAW files and its own energies of the elements. It then searched each for a lower electronic state, with the spin free and the atoms held. The structures, the band edges, any change in a larger supercell and any hydrogen-like estimate are taken from the first calculation, so those aren't checked.", "levels_above_valence_band": {"(+4/+3)": {"VASP_eV": 0.41, "dft_eV": 0.43, "difference_as_percent_of_the_gap": 0.9}, "(+3/+2)": {"VASP_eV": 1.06, "dft_eV": 1.08, "difference_as_percent_of_the_gap": 0.7}, "(+2/+1)": {"VASP_eV": 1.67, "dft_eV": 1.68, "difference_as_percent_of_the_gap": 0.4}, "(+1/0)": {"VASP_eV": 2.17, "dft_eV": 2.11, "difference_as_percent_of_the_gap": -2.0}, "(0/−1)": {"VASP_eV": 2.44, "dft_eV": 2.49, "difference_as_percent_of_the_gap": 1.8}, "(−1/−2)": {"VASP_eV": 3.12, "dft_eV": 3.11, "difference_as_percent_of_the_gap": -0.4}}, "formation_energy_from_the_elements_in_mid_gap": {"VASP_eV": 10.17, "dft_eV": 10.05, "difference_as_percent": -1.1}, "search_by_charge": {"+4": "It found no state more than 0.05 eV lower.", "+3": "It found no state more than 0.05 eV lower.", "+2": "It found no state more than 0.05 eV lower.", "+1": "It found no state more than 0.05 eV lower.", "0": "It found no state more than 0.05 eV lower.", "−1": "It found no state more than 0.05 eV lower.", "−2": "It found no state more than 0.05 eV lower."}}, "g0w0": {"method": "Our DFT code ran G₀W₀ from r²SCAN, without spin–orbit coupling, on the host's own cell, with a k-mesh of 6×6×2, and on the defect's closed shells, with the supercell's 96 sites and one k-point. A closed shell's quasiparticle gives the level with the atoms held, and our own code corrects that for the cell's size, taking its charge as a point. VASP's energy of the relaxation that follows is added where an electron leaves, and subtracted where one arrives. A level that takes several electrons at once is the mean of its steps. These levels weren't converged in the cell's size or checked against measurements, and a d or f level can depend strongly on the functional from which G₀W₀ starts.", "host's_gap_eV": 3.47, "levels": {"(+4/+3)": {"r²SCAN's_level_as_percent_of_HSE06's_gap": 13, "G₀W₀'s_level_above_its_valence_band_eV": 0.39, "as_percent_of_its_gap": 11, "steps": [{"from_charge": 4, "to_charge": 3, "G₀W₀'s_level_with_the_atoms_held_eV": 0.85, "r²SCAN's_relaxation_energy_eV": 0.62, "change_in_a_larger_supercell_eV": 0.16}]}, "(+3/+2)": {"r²SCAN's_level_as_percent_of_HSE06's_gap": 34, "G₀W₀'s_level_above_its_valence_band_eV": 1.02, "as_percent_of_its_gap": 29, "steps": [{"from_charge": 2, "to_charge": 3, "G₀W₀'s_level_with_the_atoms_held_eV": 0.61, "r²SCAN's_relaxation_energy_eV": 0.21, "change_in_a_larger_supercell_eV": 0.2}]}, "(+2/+1)": {"r²SCAN's_level_as_percent_of_HSE06's_gap": 53, "G₀W₀'s_level_above_its_valence_band_eV": 1.72, "as_percent_of_its_gap": 50, "steps": [{"from_charge": 2, "to_charge": 1, "G₀W₀'s_level_with_the_atoms_held_eV": 2.09, "r²SCAN's_relaxation_energy_eV": 0.24, "change_in_a_larger_supercell_eV": -0.13}]}, "(+1/0)": {"r²SCAN's_level_as_percent_of_HSE06's_gap": 69, "G₀W₀'s_level_above_its_valence_band_eV": 2.21, "as_percent_of_its_gap": 64, "steps": [{"from_charge": 0, "to_charge": 1, "G₀W₀'s_level_with_the_atoms_held_eV": 1.54, "r²SCAN's_relaxation_energy_eV": 0.78, "change_in_a_larger_supercell_eV": -0.11}]}, "(0/−1)": {"r²SCAN's_level_as_percent_of_HSE06's_gap": 78, "G₀W₀'s_level_above_its_valence_band_eV": 2.58, "as_percent_of_its_gap": 74, "steps": [{"from_charge": 0, "to_charge": -1, "G₀W₀'s_level_with_the_atoms_held_eV": 3.69, "r²SCAN's_relaxation_energy_eV": 1.07, "change_in_a_larger_supercell_eV": -0.04}]}, "(−1/−2)": {"r²SCAN's_level_as_percent_of_HSE06's_gap": 100, "G₀W₀'s_level_above_its_valence_band_eV": 3.23, "as_percent_of_its_gap": 93, "steps": [{"from_charge": -2, "to_charge": -1, "G₀W₀'s_level_with_the_atoms_held_eV": 2.81, "r²SCAN's_relaxation_energy_eV": 0.58, "change_in_a_larger_supercell_eV": -0.17}]}}}}, "HSE06": {"method": {"name": "HSE06 supercell at one k-point, with the atoms relaxed from where r²SCAN left them after a search in PBEsol, and corrected for its size, with r²SCAN's changes of energy in a larger supercell of 184 atoms", "program": "Our DFT code, after the semilocal runs in VASP 6.6.1, with our own scripts for the search, the relaxations and the size correction", "known_error": "As it's run here, against 18 measured levels of s and p elements on a site (13 in Si or Ge), this method was 0.08 eV off on average, or 9% of the gap (36% at worst), and mostly too high, where guessing mid-gap is 32% off. That passed our mark. The tests of the method as it's run here weren't blind: the calculation, and our rules for which values count, were refined after results on those cases had been seen, though nothing was fitted to them."}, "values": {"host_band_gap_eV": 3.14, "stable_charges": [4, 3, 2, 1, 0, -1, -2], "transition_levels": [{"charges": "+4/+3", "above_valence_band_eV": 0.46, "below_conduction_band_eV": 2.68}, {"charges": "+3/+2", "above_valence_band_eV": 1.01, "below_conduction_band_eV": 2.13}, {"charges": "+2/+1", "above_valence_band_eV": 1.62, "below_conduction_band_eV": 1.51}, {"charges": "+1/0", "above_valence_band_eV": 1.8, "below_conduction_band_eV": 1.34}, {"charges": "0/-1", "above_valence_band_eV": 2.59, "below_conduction_band_eV": 0.55}, {"charges": "-1/-2", "above_valence_band_eV": 3.01, "below_conduction_band_eV": 0.13}], "capture_of_a_carrier": {"charge_before": 1, "captures": "hole", "zero_phonon_line_eV": 1.62, "relaxation_energy_eV": 0.36, "mean_phonon_energy_meV": 74, "huang_rhys_factor": 4.8, "classical_barrier_to_nonradiative_capture_eV": 1.13, "emission_peak_if_radiative_eV": 1.27, "emission_width_at_300_K_eV": 0.4}}}, "DD-RSH-CAM": {"method": {"name": "DD-RSH-CAM supercell at one k-point, with the atoms relaxed from where r²SCAN left them after a search in PBEsol, and corrected for its size, with r²SCAN's changes of energy in a larger supercell of 184 atoms", "program": "Our DFT code, after the semilocal runs in VASP 6.6.1, with our own scripts for the search, the relaxations and the size correction", "known_error": "As it's run here, against 16 measured levels of s and p elements on a site (13 in Si or Ge), this method was 0.10 eV off on average, or 10% of the gap (42% at worst), and mostly too high, where guessing mid-gap is 31% off. That passed our mark. It gave no value for 2 more. The tests of the method as it's run here weren't blind: the calculation, and our rules for which values count, were refined after results on those cases had been seen, though nothing was fitted to them."}, "values": {"host_band_gap_eV": 3.34, "stable_charges": [4, 3, 2, 1, 0, -1, -2], "transition_levels": [{"charges": "+4/+3", "above_valence_band_eV": 0.6, "below_conduction_band_eV": 2.74}, {"charges": "+3/+2", "above_valence_band_eV": 1.12, "below_conduction_band_eV": 2.22}, {"charges": "+2/+1", "above_valence_band_eV": 1.78, "below_conduction_band_eV": 1.56}, {"charges": "+1/0", "above_valence_band_eV": 2.0, "below_conduction_band_eV": 1.34}, {"charges": "0/-1", "above_valence_band_eV": 2.65, "below_conduction_band_eV": 0.69}, {"charges": "-1/-2", "above_valence_band_eV": 3.12, "below_conduction_band_eV": 0.21}], "capture_of_a_carrier": {"charge_before": 1, "captures": "hole", "zero_phonon_line_eV": 1.78, "relaxation_energy_eV": 0.35, "mean_phonon_energy_meV": 74, "huang_rhys_factor": 4.7, "classical_barrier_to_nonradiative_capture_eV": 1.49, "emission_peak_if_radiative_eV": 1.43, "emission_width_at_300_K_eV": 0.4}}}}, "agreement": "The functionals r²SCAN, HSE06 and DD-RSH-CAM agree that this defect can turn positive (a donor level) or negative (an acceptor level), and that it is stable at a charge of +4, +3, +2, +1, 0, −1 and −2. A level counts here however deep it is, and needn't dope the crystal. Of the levels that can be compared, (+1/0) differs most: r²SCAN, HSE06 and DD-RSH-CAM put it 69%, 57% and 60% of the way up their gaps, and differ by 12% of the gap. These results aren't independent: the hybrids start from r²SCAN's structures and spins, or from each other's, and try no other charge, and r²SCAN takes HSE06's band edges.", "formation_energy_from_the_elements_in_mid_gap": {"about": "The guest comes from its element at 0 K, and any atom that it replaces returns to its own, so no compound limits their chemical potentials. The Fermi level is in the middle of HSE06's gap, and each method has its own lowest charge there. The elements have r²SCAN's structures and magnetic orders in each method, but for weak moments and moves worth under 0.05 eV, and any change that r²SCAN found in a larger supercell is added in each. Unless it's noted otherwise, the r²SCAN and rev-vdW-DF2 values are VASP's, shifted by our DFT code's difference from it on single points in r²SCAN. The HSE06 value comes from the same code and supercells as its levels, with no dispersion forces. The rev-vdW-DF2 value comes from single points in VASP on r²SCAN's structures and spins, at each charge within 0.5 eV of the lowest in r²SCAN. HSE06's and rev-vdW-DF2's formation energies haven't been checked against measurements.", "r²SCAN": {"program": "VASP, shifted towards our DFT code", "charge": 2, "energy_eV": 10.05}, "HSE06": {"program": "our DFT code", "charge": 2, "energy_eV": 10.42, "by_charge_with_fermi_level_at_valence_band_top_eV": {"+4": 5.81, "+3": 6.27, "+2": 7.28, "+1": 8.91, "0": 10.71, "−1": 13.3, "−2": 16.31}}, "rev-vdW-DF2": {"program": "VASP, shifted towards our DFT code", "charge": 2, "energy_eV": 9.51}, "agreement": {"on_the_sign": "they agree", "spread_eV": 0.91, "spread_as_percent_of_the_mean_size": 9}}, "explaining_quantities": {"about": "These are for the first supercell, and the charges that came out stable, except those whose energy is only an estimate. Each functional relaxes from the last one's structure, and stops once it's predicted to gain under 8 meV more (16 in r²SCAN, after its first step), so distances may be a few hundredths of an Å off its own minimum, or still the last one's. One k-point can split bonds that should be equal, by as much as 6% for a soft centre in a narrow gap, and so a splitting of that size doesn't show a real distortion. A guest's move off its site may be false too. Orbitals are Kohn–Sham ones at the supercell's one k-point, which misses the band edges, and count from that functional's own valence-band top with no correction for the cell's charge, so they aren't transition levels. The nearest atoms needn't all be bonded.", "host_band_edges_on_r²SCAN's_structure_with_the_mean_potentials_aligned": {"r²SCAN": {"valence_band_top_eV": 0.0, "conduction_band_bottom_eV": 2.61}, "HSE06": {"valence_band_top_eV": -0.48, "conduction_band_bottom_eV": 2.66}}, "host_static_permittivity_in_r²SCAN_principal_values": [9.8, 9.8, 10.4], "r²SCAN": {"moments_and_shares": "within VASP's atomic spheres", "nearest_atoms_of_the_replaced_atom_Å": {"Si": [1.88, 1.88, 1.88, 1.89]}, "by_charge": {"+4": {"nearest_atoms_Å": {"Si": [2.4, 2.55, 2.55, 2.76, 2.79, 2.94], "C": [2.42, 2.45, 2.51, 2.53]}, "guest_off_its_site_Å": 1.08, "largest_move_of_a_host_atom_Å": 1.1, "the_cell's_moment_μB": 0, "highest_filled_orbital": {"eV": 0.08, "percent_on_the_guest": 10}, "lowest_empty_orbital": {"eV": 1.35, "percent_on_the_guest": 8}}, "+3": {"nearest_atoms_Å": {"Si": [2.42, 2.42, 2.69, 2.78, 2.81, 2.85], "C": [2.5, 2.5, 2.55, 2.55, 3.02]}, "guest_off_its_site_Å": 0.98, "largest_move_of_a_host_atom_Å": 0.94, "the_cell's_moment_μB": 1, "moment_on_the_guest_μB": 0.07, "highest_filled_orbital": {"eV": 0.6, "percent_on_the_guest": 12}, "lowest_empty_orbital": {"eV": 1.24, "percent_on_the_guest": 16}}, "+2": {"nearest_atoms_Å": {"Si": [2.41, 2.41, 2.69, 2.77, 2.8, 2.85], "C": [2.49, 2.5, 2.55, 2.56]}, "guest_off_its_site_Å": 0.98, "largest_move_of_a_host_atom_Å": 0.94, "the_cell's_moment_μB": 0, "highest_filled_orbital": {"eV": 0.96, "percent_on_the_guest": 13}, "lowest_empty_orbital": {"eV": 1.94, "percent_on_the_guest": 1}}, "+1": {"nearest_atoms_Å": {"Si": [2.42, 2.42, 2.63, 2.7, 2.82, 2.88], "C": [2.51, 2.51, 2.58, 2.59]}, "guest_off_its_site_Å": 0.94, "largest_move_of_a_host_atom_Å": 0.93, "the_cell's_moment_μB": 1, "moment_on_the_guest_μB": 0.13, "highest_filled_orbital": {"eV": 1.67, "percent_on_the_guest": 23}, "lowest_empty_orbital": {"eV": 2.15, "percent_on_the_guest": 7}}, "0": {"is_settled": false, "nearest_atoms_Å": {"C": [2.23, 2.23, 2.47, 2.47], "Si": [2.25, 2.4, 2.39, 2.47, 2.47, 2.67]}, "guest_off_its_site_Å": 1.49, "largest_move_of_a_host_atom_Å": 0.46, "the_cell's_moment_μB": 0, "highest_filled_orbital": {"eV": 1.34, "percent_on_the_guest": 20}, "lowest_empty_orbital": {"eV": 2.87, "percent_on_the_guest": 8}}, "-1": {"nearest_atoms_Å": {"C": [2.42, 2.46, 2.74, 2.9, 2.91], "Si": [2.49, 2.49, 2.53, 2.68, 2.83]}, "guest_off_its_site_Å": 0.87, "largest_move_of_a_host_atom_Å": 0.96, "the_cell's_moment_μB": 1, "moment_on_the_guest_μB": 0.15, "highest_filled_orbital": {"eV": 1.63, "percent_on_the_guest": 18}, "lowest_empty_orbital": {"eV": 2.5, "percent_on_the_guest": 25}}, "-2": {"nearest_atoms_Å": {"C": [2.5, 2.5, 2.68, 2.68], "Si": [2.57, 2.64, 2.64, 2.72, 2.94, 2.94, 3.01]}, "guest_off_its_site_Å": 0.84, "largest_move_of_a_host_atom_Å": 0.91, "the_cell's_moment_μB": 0, "highest_filled_orbital": {"eV": 1.91, "percent_on_the_guest": 3}, "lowest_empty_orbital": {"eV": 3.0, "percent_on_the_guest": 16}}}}, "HSE06": {"moments_and_shares": "Hirshfeld's and Voronoi's, in our DFT code", "nearest_atoms_of_the_replaced_atom_Å": {"Si": [1.88, 1.88, 1.88, 1.89]}, "by_charge": {"+4": {"nearest_atoms_Å": {"Si": [2.41, 2.56, 2.56, 2.75, 2.78, 2.95], "C": [2.41, 2.45, 2.48, 2.51]}, "guest_off_its_site_Å": 1.09, "largest_move_of_a_host_atom_Å": 1.1, "the_cell's_moment_μB": 0, "highest_filled_orbital": {"eV": 0.21, "percent_on_the_guest": 11}, "lowest_empty_orbital": {"eV": 2.02, "percent_on_the_guest": 4}}, "+3": {"nearest_atoms_Å": {"Si": [2.41, 2.41, 2.69, 2.78, 2.8, 2.85], "C": [2.49, 2.49, 2.54, 2.54]}, "guest_off_its_site_Å": 0.99, "largest_move_of_a_host_atom_Å": 0.93, "the_cell's_moment_μB": 1, "moment_on_the_guest_μB": 0.1, "highest_filled_orbital": {"eV": 0.97, "percent_on_the_guest": 8}, "lowest_empty_orbital": {"eV": 1.79, "percent_on_the_guest": 8}}, "+2": {"nearest_atoms_Å": {"Si": [2.39, 2.4, 2.69, 2.77, 2.79, 2.84], "C": [2.49, 2.49, 2.54, 2.54]}, "guest_off_its_site_Å": 1.0, "largest_move_of_a_host_atom_Å": 0.92, "the_cell's_moment_μB": 0, "highest_filled_orbital": {"eV": 1.3, "percent_on_the_guest": 8}, "lowest_empty_orbital": {"eV": 2.57, "percent_on_the_guest": 1}}, "+1": {"nearest_atoms_Å": {"Si": [2.41, 2.41, 2.63, 2.7, 2.81, 2.87], "C": [2.5, 2.5, 2.57, 2.57]}, "guest_off_its_site_Å": 0.95, "largest_move_of_a_host_atom_Å": 0.93, "the_cell's_moment_μB": 1, "moment_on_the_guest_μB": 0.19, "highest_filled_orbital": {"eV": 1.83, "percent_on_the_guest": 16}, "lowest_empty_orbital": {"eV": 2.69, "percent_on_the_guest": 3}}, "0": {"nearest_atoms_Å": {"C": [2.21, 2.22, 2.46, 2.46], "Si": [2.24, 2.4, 2.4, 2.47, 2.47, 2.67]}, "guest_off_its_site_Å": 1.5, "largest_move_of_a_host_atom_Å": 0.45, "the_cell's_moment_μB": 0, "highest_filled_orbital": {"eV": 1.41, "percent_on_the_guest": 11}, "lowest_empty_orbital": {"eV": 3.41, "percent_on_the_guest": 3}}, "-1": {"nearest_atoms_Å": {"C": [2.4, 2.46, 2.71, 2.91, 2.94], "Si": [2.47, 2.48, 2.56, 2.68, 2.83]}, "guest_off_its_site_Å": 0.88, "largest_move_of_a_host_atom_Å": 0.96, "the_cell's_moment_μB": 1, "moment_on_the_guest_μB": 0.2, "highest_filled_orbital": {"eV": 1.83, "percent_on_the_guest": 10}, "lowest_empty_orbital": {"eV": 3.07, "percent_on_the_guest": 15}}, "-2": {"nearest_atoms_Å": {"C": [2.49, 2.49, 2.68, 2.68], "Si": [2.57, 2.63, 2.63, 2.73, 2.93, 2.94, 3.0]}, "guest_off_its_site_Å": 0.85, "largest_move_of_a_host_atom_Å": 0.9, "the_cell's_moment_μB": 0, "highest_filled_orbital": {"eV": 2.11, "percent_on_the_guest": 2}, "lowest_empty_orbital": {"eV": 3.55, "percent_on_the_guest": 5}}}}, "DD-RSH-CAM": {"moments_and_shares": "Hirshfeld's and Voronoi's, in our DFT code", "nearest_atoms_of_the_replaced_atom_Å": {"Si": [1.88, 1.88, 1.88, 1.89]}, "by_charge": {"+4": {"nearest_atoms_Å": {"Si": [2.41, 2.56, 2.56, 2.75, 2.78, 2.95], "C": [2.41, 2.45, 2.48, 2.51]}, "guest_off_its_site_Å": 1.09, "largest_move_of_a_host_atom_Å": 1.1, "the_cell's_moment_μB": 0, "highest_filled_orbital": {"eV": 0.23, "percent_on_the_guest": 11}, "lowest_empty_orbital": {"eV": 2.28, "percent_on_the_guest": 4}}, "+3": {"nearest_atoms_Å": {"Si": [2.41, 2.41, 2.69, 2.78, 2.8, 2.85], "C": [2.49, 2.49, 2.54, 2.54]}, "guest_off_its_site_Å": 0.99, "largest_move_of_a_host_atom_Å": 0.93, "the_cell's_moment_μB": 1, "moment_on_the_guest_μB": 0.09, "highest_filled_orbital": {"eV": 0.96, "percent_on_the_guest": 7}, "lowest_empty_orbital": {"eV": 2.04, "percent_on_the_guest": 8}}, "+2": {"nearest_atoms_Å": {"Si": [2.4, 2.4, 2.7, 2.77, 2.79, 2.85], "C": [2.48, 2.49, 2.54, 2.54]}, "guest_off_its_site_Å": 0.99, "largest_move_of_a_host_atom_Å": 0.93, "the_cell's_moment_μB": 0, "highest_filled_orbital": {"eV": 1.27, "percent_on_the_guest": 7}, "lowest_empty_orbital": {"eV": 2.84, "percent_on_the_guest": 1}}, "+1": {"nearest_atoms_Å": {"Si": [2.41, 2.41, 2.63, 2.71, 2.81, 2.87], "C": [2.5, 2.5, 2.57, 2.57]}, "guest_off_its_site_Å": 0.95, "largest_move_of_a_host_atom_Å": 0.93, "the_cell's_moment_μB": 1, "moment_on_the_guest_μB": 0.18, "highest_filled_orbital": {"eV": 1.87, "percent_on_the_guest": 15}, "lowest_empty_orbital": {"eV": 2.93, "percent_on_the_guest": 2}}, "0": {"nearest_atoms_Å": {"C": [2.21, 2.21, 2.46, 2.46], "Si": [2.25, 2.41, 2.41, 2.47, 2.47, 2.66]}, "guest_off_its_site_Å": 1.5, "largest_move_of_a_host_atom_Å": 0.46, "the_cell's_moment_μB": 0, "highest_filled_orbital": {"eV": 1.44, "percent_on_the_guest": 11}, "lowest_empty_orbital": {"eV": 3.63, "percent_on_the_guest": 2}}, "-1": {"nearest_atoms_Å": {"C": [2.4, 2.46, 2.71, 2.91, 2.93], "Si": [2.47, 2.48, 2.56, 2.68, 2.83]}, "guest_off_its_site_Å": 0.88, "largest_move_of_a_host_atom_Å": 0.96, "the_cell's_moment_μB": 1, "moment_on_the_guest_μB": 0.2, "highest_filled_orbital": {"eV": 1.84, "percent_on_the_guest": 11}, "lowest_empty_orbital": {"eV": 3.32, "percent_on_the_guest": 14}}, "-2": {"nearest_atoms_Å": {"C": [2.49, 2.49, 2.68, 2.68], "Si": [2.57, 2.63, 2.63, 2.73, 2.93, 2.93, 2.99]}, "guest_off_its_site_Å": 0.85, "largest_move_of_a_host_atom_Å": 0.9, "the_cell's_moment_μB": 0, "highest_filled_orbital": {"eV": 2.12, "percent_on_the_guest": 2}, "lowest_empty_orbital": {"eV": 3.77, "percent_on_the_guest": 4}}}}}, "structure": {"host": {"relaxed_in": "r²SCAN", "relaxed_by": "our DFT code", "cell": {"a": 3.078, "c": 10.077}, "sites": [["Si", "2a", 0, 0, 0], ["Si", "2b", "1/3", "2/3", 0.2501], ["C", "2a", 0, 0, 0.1874], ["C", "2b", "1/3", "2/3", 0.4381]], "starting_structure": "a calculated one from the Alexandria database"}, "defect_in_r²SCAN": {"supercell_vectors_Å": [[0.0, 0.0, 10.077], [9.233, 5.331, 0.0], [0.0, 10.662, 0.0]], "the_16_nearest_atoms_from_the_guest_by_charge_Å": {"+4": [["Si", 0.73, 0.47, -2.24], ["C", 0.65, -1.38, -1.88], ["C", -0.9, 1.31, -1.86], ["C", -0.85, -2.24, 0.75], ["C", -2.37, 0.45, 0.76], ["Si", -1.16, 1.59, 1.63], ["Si", 0.73, -1.81, 1.65], ["Si", -0.91, -2.31, -1.21], ["Si", -2.48, 0.43, -1.2], ["Si", 2.18, 1.33, 1.45], ["Si", -2.44, -1.36, 1.41], ["C", 2.24, 1.34, -1.84], ["C", 2.22, -2.26, 0.74], ["C", -2.43, -1.36, -1.76], ["C", -0.89, 3.13, 0.74], ["Si", 2.2, -2.25, -1.18]], "+3": [["Si", 0.72, -2.29, 0.28], ["Si", -1.63, 1.77, 0.28], ["C", -0.95, 1.27, 1.93], ["C", 0.62, -1.46, 1.93], ["C", -2.45, 0.38, -0.6], ["C", -0.89, -2.32, -0.6], ["Si", 2.33, 1.34, -0.15], ["Si", 0.8, 0.46, -2.62], ["Si", -0.95, -0.55, 2.59], ["Si", -2.47, -1.43, 0.04], ["C", 2.12, 1.22, 1.77], ["C", -0.91, 3.13, -0.64], ["C", 2.26, -2.36, -0.64], ["Si", 0.63, 2.16, 2.5], ["Si", 2.19, -0.53, 2.5], ["C", -2.45, -1.42, 1.9]], "+2": [["Si", -1.62, 1.75, 0.28], ["Si", 0.72, -2.29, 0.27], ["C", -0.95, 1.25, 1.93], ["C", 0.62, -1.46, 1.93], ["C", -2.45, 0.36, -0.62], ["C", -0.9, -2.31, -0.62], ["Si", 2.33, 1.33, -0.15], ["Si", 0.8, 0.45, -2.62], ["Si", -0.94, -0.55, 2.58], ["Si", -2.47, -1.43, 0.02], ["C", 2.13, 1.22, 1.76], ["C", -0.9, 3.13, -0.65], ["C", 2.27, -2.36, -0.65], ["Si", 0.64, 2.15, 2.49], ["Si", 2.19, -0.54, 2.49], ["C", -2.45, -1.42, 1.89]], "+1": [["Si", 0.67, -2.3, 0.29], ["Si", -1.66, 1.73, 0.29], ["C", -0.97, 1.25, 1.95], ["C", 0.6, -1.46, 1.95], ["C", -2.49, 0.35, -0.61], ["C", -0.94, -2.33, -0.61], ["Si", 2.27, 1.32, -0.07], ["Si", 0.69, 0.4, -2.58], ["Si", -0.97, -0.56, 2.59], ["Si", -2.5, -1.44, 0.03], ["C", 2.14, 1.24, 1.87], ["C", 2.22, -2.36, -0.64], ["C", -0.94, 3.11, -0.64], ["Si", 2.16, -0.53, 2.52], ["Si", 0.62, 2.14, 2.52], ["C", -2.48, -1.43, 1.91]], "0, not settled": [["C", -1.98, 0.71, 0.73], ["C", -0.38, -2.07, 0.73], ["Si", 1.46, 0.84, -1.48], ["Si", 1.35, -1.29, 1.5], ["Si", -0.44, 1.81, 1.51], ["C", -0.35, 1.59, -1.86], ["Si", -2.0, 0.73, -1.26], ["Si", -0.37, -2.1, -1.26], ["C", 1.2, -1.1, -1.86], ["Si", -1.99, -1.15, 1.36], ["C", -1.9, -1.1, -1.82], ["Si", 2.34, 1.35, 1.13], ["C", -0.44, 3.46, 0.69], ["C", 2.78, -2.12, 0.69], ["Si", -0.38, 3.35, -1.2], ["Si", 2.72, -2.01, -1.2]], "-1": [["C", -0.89, 0.81, -2.1], ["C", -2.42, -0.12, 0.46], ["Si", -1.58, 1.23, 1.47], ["Si", 0.75, -0.09, -2.37], ["Si", 0.84, -2.04, 1.23], ["Si", 2.3, 0.75, 1.15], ["C", -0.8, 2.58, 0.44], ["Si", -2.43, -0.1, -1.46], ["C", 0.71, -1.93, -2.04], ["C", -0.81, -2.76, 0.49], ["Si", -0.84, 2.58, -1.44], ["C", 2.32, 0.84, -2.06], ["Si", -2.37, -1.89, 1.11], ["Si", -0.83, -2.78, -1.41], ["C", -0.81, 0.76, 3.07], ["C", 2.27, 2.57, 0.49]], "-2": [["C", -2.46, 0.34, 0.34], ["C", -0.93, -2.3, 0.34], ["Si", 0.71, 0.41, -2.44], ["Si", -1.55, 1.69, 1.3], ["Si", 0.69, -2.19, 1.3], ["C", 0.65, -1.44, -2.16], ["C", -0.93, 1.29, -2.16], ["Si", 2.2, 1.27, 0.99], ["Si", -2.46, 0.38, -1.56], ["Si", -0.9, -2.32, -1.56], ["Si", -2.46, -1.42, 1.0], ["C", 2.26, -2.29, 0.32], ["C", -0.85, 3.11, 0.32], ["C", 0.66, -1.38, 2.95], ["C", -0.86, 1.26, 2.96], ["C", 2.29, 1.32, -2.19]]}}}, "notes": {"on all the methods": ["Charges from +6 to −2 were calculated, in a supercell of 96 atoms whose images lie 10.1 Å apart. There, at one mean-value k-point, away from Γ, VASP relaxed 198 defect structures with PBEsol, and then, with r²SCAN, the best at each charge that the defect held. A relaxation stops, often at its first step in the second functional, once it is predicted to gain under 4 meV more in the first or 8 meV in the second (16 after its first step), and that gain is counted. One that runs out of steps may have up to 50 meV left. The size correction (after Kumagai and Oba) uses a static permittivity of 9.8 to 10.4 by axis. Of the structures in PBEsol, 96 began from random distortions on the reported site, at charges of +5, +4, +3, +2, +1, 0, −1 and −2. Where PBEsol left other forms near the best there, the lowest few were relaxed in r²SCAN too. Last, eight in PBEsol began from the best structure of a nearby charge. That stage, with its finds carried to nearby charges, lowered the first supercell's own state by 0.28 eV at −1. Since the first supercell's size can decide between close structures, four more of them, at charges of +4 and −2, were relaxed in r²SCAN in a larger one too. No clearly lower state came of that. Each of two sites of C had its own search through the charges. The numbers here are for the site C2, on which the defect costs least in r²SCAN, to within 0.05 eV, at a charge of 0.", "The levels on the other site are only for information, and are from r²SCAN's energies in the first supercell, counted from HSE06's valence-band top. On C1 it costs 0.49 eV less in mid-gap, and has (+4/+3) at 0.52 eV; (+3/+2) at 1.56 eV; (+2/+1) at 1.93 eV; (+1/0) at 2.64 eV; (0/−1) at 2.85 eV.", "Only the nearest neighbours are listed, so longer bonds may be left out.", "An element's sites are numbered in the order in which the structure lists them.", "Every value leaves out spin–orbit coupling, which in r²SCAN hardly changes the host's gap.", "The host was relaxed with its symmetry kept. On a coarser k-mesh that both codes took, VASP's gap with the supercell's PAW files differs from our DFT code's in HSE06 by +0.004 eV (+0.1%), and in DD-RSH-CAM by +0.027 eV (+0.8%).", "DD-RSH-CAM's share of exact exchange comes from the electronic permittivity in r²SCAN, and wasn't made self-consistent. Fitted to the screening in the random-phase approximation on r²SCAN's bands, its inverse range is 1.45 Å⁻¹.", "The search can still miss a lower structure. In 91 settled defects of a random sample, twelve further random starting structures at each charge that they held lowered the least energy at some Fermi level by over 0.1 eV in 11, in r²SCAN's first supercell. The median of those falls was 0.4 eV (17% of the gap), and the largest 1.9 eV. Counting unstable charges too, 27 of 424 states fell by over 0.1 eV. This record's values include no such further random structures.", "At a charge of −1, the stage with random starts replaced the search's earlier state, for a gain of under 0.5 eV. That earlier state didn't go on to any larger supercell or hybrid, where it could be the lower. ", "To scale any error here, 0.1 eV is 3.2% of this crystal's gap in HSE06. The tests and other runs of ours that the methods' notes cite mostly used earlier builds of the programs."], "on r²SCAN": ["Aligned by the mean electrostatic potential, HSE06's valence-band top lies 0.48 eV below r²SCAN's, and its conduction-band bottom 0.05 eV above r²SCAN's, whose gap is 2.61 eV with the supercell's settings. Unless it is said below, a deep level stays put while those edges move, so its depth changes by that edge's shift.", "With r²SCAN, VASP also relaxed the states that are stable or nearly so in a larger supercell, of 184 atoms whose images lie 13.0 Å apart, and corrected them likewise. That changed their energies by −0.20 eV at +5, −0.16 eV at +4, 0.00 eV at +3, +0.20 eV at +2, +0.07 eV at +1, −0.04 eV at 0, −0.08 eV at −1 and −0.25 eV at −2. The results include those changes, while the structures and the relaxation that follows a capture are the first cell's. Any other charge takes the change of the nearest one that was repeated. Counting from the valence-band top, the first cell alone gave (+4/+3) at 0.25 eV; (+3/+2) at 0.85 eV; (+2/+1) at 1.80 eV; (+1/0) at 2.28 eV; (0/−1) at 2.48 eV. A still larger cell might move (+4/+3), (+3/+2), (+2/+1), (+1/0), (−1/−2) and the formation energy by up to as much again, either way.", "At a charge of −2, it has 4 C at 2.50 to 2.68 Å and 7 Si at 2.57 to 3.01 Å, where C had 4 Si at 1.89 Å, and lies 0.8 Å off the site, and 3 Si atoms have moved 0.9 Å away from the defect's site. At a charge of −1, with one unpaired electron and 70% of the atoms' spin on two Si and one Ca, it has 5 C at 2.42 to 2.91 Å and 5 Si at 2.49 to 2.83 Å, where C had 4 Si at 1.89 Å and 2 C at 3.08 Å, and lies 0.9 Å off the site, and 2 Si atoms have moved 0.9 to 1.0 Å away from the defect's site. At a charge of 0, it has 4 C at 2.23 to 2.47 Å and 6 Si at 2.25 to 2.67 Å, where C had 4 Si at 1.89 Å (of which 1 Si is now 2.93 Å away), and lies 1.5 Å off the site. At a charge of +1, with one unpaired electron and 70% of the atoms' spin on four Si and one Ca, it has 6 Si at 2.42 to 2.88 Å and 4 C at 2.51 to 2.59 Å, where C had 4 Si at 1.89 Å, and lies 0.9 Å off the site, and 2 Si atoms have moved 0.9 Å away from the defect's site. At a charge of +2, it has 6 Si at 2.41 to 2.85 Å and 4 C at 2.49 to 2.56 Å, where C had 4 Si at 1.89 Å, and lies 1.0 Å off the site, and 2 Si atoms have moved 0.9 Å away from the defect's site.", "At a charge of +1 the defect can capture a hole from the valence-band top, which frees 1.67 eV. The atoms then move, by 1.0 amu^½ Å in mass-weighted distance, and give 0.33 eV to phonons, so the emission peaks at 1.34 eV. Of that relaxation, 0.09 eV is the correction for the cell's size, mostly for the ions' polarisation beyond it. The motion and its forces are only those within the cell. By the forces that set off that motion, the phonons' mean energy is 75 meV, and so the Huang–Rhys factor is 4.4. That makes the band 0.37 eV wide at half its height in the cold, and 0.39 eV at 300 K. The two states' parabolas cross 1.4 eV up, which is the classical barrier to capture without light. Any error in HSE06's gap passes into these energies. Stiff modes rule the phonons' mean energy, so the Huang–Rhys factor is a lower bound. In our tests of an earlier version of this method in GaN, emission peaks were 0.15 to 0.9 eV too low, or 4 to 26% of its gap.", "The spin isn't settled, since in the first supercell, with two unpaired electrons the charge of 0 lies only about 0.09 eV higher than with none. That near the conduction-band bottom, and at so high a charge, (−1/−2) may not lie in the gap at all, given the error of the correction for the cell's size.", "The supercell's shape and volume were held, and the strain around this Ca reaches its images, so the formation energies may be too high or too low.", "At a charge of +6 and +5, where it isn't stable, the last carriers may be the band's own, which only so small a cell holds near the defect. The size correction reaches 6.8 eV in the first supercell, so the energy at a charge of +6, +5, +4 and +3 is less sure. The level (+4/+3) lies inside r²SCAN's own valence band, and would leave the gap if it moved with that edge to HSE06's. The level (−1/−2) lies inside r²SCAN's own conduction band, and would leave the gap if it moved with that edge to HSE06's. Its structure at a charge of +4 and +3 isn't described here, and may differ by bonds that are broken or made. HSE06 often makes so wide a gap too narrow, by a few tenths of an eV or, in the widest, by over 2 eV, so levels may lie further from one edge or both than is given, and one just inside the true gap may be missed. The edges' error also passes into the formation energies of charged states, and of those with a shallow or localised carrier.", "The chemical potentials rest on energies at 0 K in r²SCAN, by our DFT code, of the elements, the host and any competing phases, each relaxed within its symmetry and searched for lower magnetic states in small cells. Those phases were picked from lists of known and predicted crystals by earlier calculations and learned potentials' estimates, so one may have been missed. Unmeasured cells that seem to be only the host with a little of the guest weren't counted.", "The formation energy depends only on the difference between the two chemical potentials, and other pairs may give the same."], "on HSE06": ["Our DFT code then relaxed the perfect cell and ten of the defect's structures in HSE06, on the same lattice. The perfect cell's atoms hardly moved. The valence-band top and the gap of 3.14 eV are HSE06's by our DFT code for the crystal's own cell, whose atoms were relaxed likewise, but on a k-mesh and with its symmetry kept. That hardly changed the gap.", "At each structure's end our DFT code searched for a lower electronic state, with the net spin free. The atoms were held in that search, so it can miss a state that is lower only once they have moved. For the states that count it found none more than 0.03 eV lower.", "With r²SCAN, VASP also relaxed the states that are stable or nearly so in a larger supercell, of 184 atoms whose images lie 13.0 Å apart, and corrected them likewise. That changed their energies by −0.20 eV at +5, −0.16 eV at +4, 0.00 eV at +3, +0.20 eV at +2, +0.07 eV at +1, −0.04 eV at 0, −0.08 eV at −1 and −0.25 eV at −2. HSE06 wasn't run in that cell, and its energies at those charges are given the same changes. A still larger cell might move a level by up to as much again, either way. Any other charge takes the change of the nearest one that was repeated.", "As the Fermi level rises through the gap, the defect's charge goes from +4 to +3, then +2, then +1, then 0, then −1, then −2. (+4/+3) lies 0.46 eV above the valence-band top and 2.68 eV below the conduction-band bottom. (+3/+2) lies 1.01 eV above the valence-band top and 2.13 eV below the conduction-band bottom. (+2/+1) lies 1.62 eV above the valence-band top and 1.51 eV below the conduction-band bottom. (+1/0) lies 1.80 eV above the valence-band top and 1.34 eV below the conduction-band bottom. (0/−1) lies 2.59 eV above the valence-band top and 0.55 eV below the conduction-band bottom. (−1/−2) lies 3.01 eV above the valence-band top and 0.13 eV below the conduction-band bottom.", "Counting from the valence-band top, the study from r²SCAN's energies, in the same gap, has (+4/+3) at 0.40 eV; (+3/+2) at 1.06 eV; (+2/+1) at 1.67 eV; (+1/0) at 2.17 eV; (0/−1) at 2.44 eV; (−1/−2) at 3.12 eV.", "At a charge of −2, it has 4 C at 2.49 to 2.68 Å and 7 Si at 2.57 to 3.00 Å, where C had 4 Si at 1.89 Å, and lies 0.8 Å off the site, and 3 Si atoms have moved 0.8 to 0.9 Å away from the defect's site. At a charge of −1, with one unpaired electron and 60% of the atoms' spin on two Si and one Ca, it has 4 C at 2.40 to 2.91 Å and 5 Si at 2.47 to 2.83 Å, where C had 4 Si at 1.89 Å and 1 C at 3.09 Å, and lies 0.9 Å off the site, and 2 Si atoms have moved 0.9 to 1.0 Å away from the defect's site. At a charge of 0, it has 4 C at 2.21 to 2.46 Å and 6 Si at 2.24 to 2.67 Å, where C had 4 Si at 1.89 Å (of which 1 Si is now 2.92 Å away), and lies 1.5 Å off the site. At a charge of +1, with one unpaired electron and 53% of the atoms' spin on four Si and one Ca, it has 6 Si at 2.41 to 2.87 Å and 4 C at 2.50 to 2.57 Å, where C had 4 Si at 1.89 Å, and lies 1.0 Å off the site, and 2 Si atoms have moved 0.9 Å away from the defect's site. At a charge of +2, it has 6 Si at 2.39 to 2.84 Å and 4 C at 2.49 to 2.54 Å, where C had 4 Si at 1.89 Å, and lies 1.0 Å off the site, and 2 Si atoms have moved 0.9 Å away from the defect's site.", "The defect's own relaxation in HSE06 gained 0.01 eV at +6, 0.02 eV at +5, 0.02 eV at +4, 0.02 eV at +3, 0.02 eV at +2, 0.01 eV at +1, 0.01 eV at 0, 0.02 eV at −1 and 0.02 eV at −2.", "At a charge of +1 the defect can capture a hole from the valence-band top, which frees 1.62 eV. The atoms then move, by 1.1 amu^½ Å in mass-weighted distance, and give 0.36 eV to phonons, so the emission peaks at 1.27 eV. Of that relaxation, 0.09 eV is the correction for the cell's size, mostly for the ions' polarisation beyond it. The motion and its forces are only those within the cell. By the forces that set off that motion, the phonons' mean energy is 74 meV, and so the Huang–Rhys factor is 4.8. That makes the band 0.38 eV wide at half its height in the cold, and 0.40 eV at 300 K. The two states' parabolas cross 1.1 eV up, which is the classical barrier to capture without light. Any error in HSE06's gap passes into these energies. Stiff modes rule the phonons' mean energy, so the Huang–Rhys factor is a lower bound. This hybrid's light, as it's calculated here, wasn't checked against measurement.", "That near the conduction-band bottom, and at so high a charge, (−1/−2) may not lie in the gap at all, given the error of the correction for the cell's size.", "The charge +1 is stable by only 0.09 eV, which is within this method's error, so it may not be stable at all. HSE06 often makes so wide a gap too narrow, by a few tenths of an eV or, in the widest, by over 2 eV, so levels may lie further from one edge or both than is given, and one just inside the true gap may be missed."], "on DD-RSH-CAM": ["Our DFT code then relaxed the perfect cell and ten of the defect's structures in DD-RSH-CAM, on the same lattice. The perfect cell's atoms hardly moved. The valence-band top and the gap of 3.34 eV are DD-RSH-CAM's by our DFT code for the crystal's own cell, whose atoms were relaxed likewise, but on a k-mesh and with its symmetry kept. That hardly changed the gap. DD-RSH-CAM's share of exact exchange falls from 100% at short range to 15% at long range, which is the inverse of the crystal's electronic permittivity, and is half way between at 0.3 Å.", "At each structure's end our DFT code searched for a lower electronic state, with the net spin free. The atoms were held in that search, so it can miss a state that is lower only once they have moved. For the states that count it found none more than 0.03 eV lower.", "With r²SCAN, VASP also relaxed the states that are stable or nearly so in a larger supercell, of 184 atoms whose images lie 13.0 Å apart, and corrected them likewise. That changed their energies by −0.20 eV at +5, −0.16 eV at +4, 0.00 eV at +3, +0.20 eV at +2, +0.07 eV at +1, −0.04 eV at 0, −0.08 eV at −1 and −0.25 eV at −2. DD-RSH-CAM wasn't run in that cell, and its energies at those charges are given the same changes. A still larger cell might move a level by up to as much again, either way. Any other charge takes the change of the nearest one that was repeated.", "As the Fermi level rises through the gap, the defect's charge goes from +4 to +3, then +2, then +1, then 0, then −1, then −2. (+4/+3) lies 0.60 eV above the valence-band top and 2.74 eV below the conduction-band bottom. (+3/+2) lies 1.12 eV above the valence-band top and 2.22 eV below the conduction-band bottom. (+2/+1) lies 1.78 eV above the valence-band top and 1.56 eV below the conduction-band bottom. (+1/0) lies 2.00 eV above the valence-band top and 1.34 eV below the conduction-band bottom. (0/−1) lies 2.65 eV above the valence-band top and 0.69 eV below the conduction-band bottom. (−1/−2) lies 3.12 eV above the valence-band top and 0.21 eV below the conduction-band bottom.", "Counting from the valence-band top, the study from r²SCAN's energies, in HSE06's gap of 3.1 eV, has (+4/+3) at 0.40 eV; (+3/+2) at 1.06 eV; (+2/+1) at 1.67 eV; (+1/0) at 2.17 eV; (0/−1) at 2.44 eV; (−1/−2) at 3.12 eV. That puts (+4/+3) 2.73 eV, (+3/+2) 2.08 eV, (+2/+1) 1.47 eV, (+1/0) 0.97 eV, (0/−1) 0.70 eV and (−1/−2) 0.01 eV below HSE06's conduction-band bottom.", "At a charge of −2, it has 4 C at 2.49 to 2.68 Å and 7 Si at 2.57 to 2.99 Å, where C had 4 Si at 1.89 Å, and lies 0.9 Å off the site, and 3 Si atoms have moved 0.8 to 0.9 Å away from the defect's site. At a charge of −1, with one unpaired electron and 59% of the atoms' spin on two Si and one Ca, it has 4 C at 2.40 to 2.91 Å and 5 Si at 2.47 to 2.83 Å, where C had 4 Si at 1.89 Å and 1 C at 3.09 Å, and lies 0.9 Å off the site, and 2 Si atoms have moved 0.9 to 1.0 Å away from the defect's site. At a charge of 0, it has 4 C at 2.21 to 2.46 Å and 6 Si at 2.25 to 2.66 Å, where C had 4 Si at 1.89 Å (of which 1 Si is now 2.93 Å away), and lies 1.5 Å off the site. At a charge of +1, with one unpaired electron and 53% of the atoms' spin on four Si and one Ca, it has 6 Si at 2.41 to 2.87 Å and 4 C at 2.50 to 2.57 Å, where C had 4 Si at 1.89 Å, and lies 1.0 Å off the site, and 2 Si atoms have moved 0.9 Å away from the defect's site. At a charge of +2, it has 6 Si at 2.40 to 2.85 Å and 4 C at 2.48 to 2.54 Å, where C had 4 Si at 1.89 Å, and lies 1.0 Å off the site, and 2 Si atoms have moved 0.9 Å away from the defect's site.", "At a charge of +6 it can rearrange, but the best such structure that was found misses being stable by 0.78 eV where it comes nearest: it has 4 Si at 2.52 to 2.85 Å and 5 C at 2.77 to 3.08 Å, where C had 4 Si at 1.89 Å and 1 C at 3.08 Å, and lies 0.4 Å off the site, and 3 Si atoms have moved 0.7 to 0.9 Å away from the defect's site.", "The defect's own relaxation in DD-RSH-CAM gained 0.01 eV at +6, 0.02 eV at +5, 0.02 eV at +4, 0.01 eV at +3, 0.02 eV at +2, 0.01 eV at +1, 0.01 eV at 0, 0.03 eV at −1 and 0.02 eV at −2.", "At a charge of +1 the defect can capture a hole from the valence-band top, which frees 1.78 eV. The atoms then move, by 1.0 amu^½ Å in mass-weighted distance, and give 0.35 eV to phonons, so the emission peaks at 1.43 eV. Of that relaxation, 0.09 eV is the correction for the cell's size, mostly for the ions' polarisation beyond it. The motion and its forces are only those within the cell. By the forces that set off that motion, the phonons' mean energy is 74 meV, and so the Huang–Rhys factor is 4.7. That makes the band 0.38 eV wide at half its height in the cold, and 0.40 eV at 300 K. The two states' parabolas cross 1.5 eV up, which is the classical barrier to capture without light. Any error in DD-RSH-CAM's gap passes into these energies. Stiff modes rule the phonons' mean energy, so the Huang–Rhys factor is a lower bound. This hybrid's light, as it's calculated here, wasn't checked against measurement.", "That near the conduction-band bottom, and at so high a charge, (−1/−2) may not lie in the gap at all, given the error of the correction for the cell's size.", "The charge +1 is stable by only 0.11 eV, which is within this method's error, so it may not be stable at all."]}, "run_times": ["HSE06 single point, with a search for lower states, in our DFT code (96 atoms): 147 s on 8 vCPUs (AMD EPYC).", "HSE06 relaxation, with a search for lower states, in our DFT code, 3 runs (96 atoms): 65 to 592 s each on 8 vCPUs (AMD EPYC, Intel Xeon).", "HSE06 band edges of the host in our DFT code, 2 runs (8 atoms): 6 to 9 s each on 16 vCPUs (AMD EPYC).", "HSE06 relaxation of the host's own cell in our DFT code (8 atoms): 11 s on 8 vCPUs (AMD EPYC).", "HSE06 relaxation, with a search for lower states, in our DFT code, 8 runs (96 atoms): 12 to 39 s each on one H200.", "DD-RSH-CAM single point, with a search for lower states, in our DFT code (96 atoms): 237 s on 8 vCPUs (AMD EPYC).", "DD-RSH-CAM relaxation, with a search for lower states, in our DFT code, 3 runs (96 atoms): 75 to 572 s each on 8 vCPUs (AMD EPYC, Intel Xeon).", "DD-RSH-CAM band edges of the host in our DFT code, 2 runs (8 atoms): 7 to 9 s each on 16 vCPUs (AMD EPYC).", "DD-RSH-CAM relaxation of the host's own cell in our DFT code (8 atoms): 19 s on 8 vCPUs (AMD EPYC).", "DD-RSH-CAM relaxation, with a search for lower states, in our DFT code, 8 runs (96 atoms): 17 to 50 s each on one H200.", "HSE06 single point, with a search for lower states, in our DFT code (96 atoms): 10 s on one H200.", "DD-RSH-CAM single point, with a search for lower states, in our DFT code (96 atoms): 10 s on one H200.", "HSE06 single point of a reference in our DFT code, 2 runs (1 to 4 atoms): 16 to 19 s each on 8 vCPUs (AMD EPYC, Intel Xeon).", "r²SCAN single point, with a search for lower states, in our DFT code, 8 runs (96 atoms): 31 to 166 s each on 8 vCPUs (AMD EPYC, Intel Xeon).", "r²SCAN single point of a reference in our DFT code, 2 runs (1 to 4 atoms): 4 to 5 s each on 8 vCPUs (AMD EPYC, Intel Xeon).", "G₀W₀ of the host in our DFT code (8 atoms): 7 s on 16 vCPUs (AMD EPYC).", "G₀W₀ of a doped supercell in our DFT code, 4 runs (96 atoms): 37 to 122 s each on 16 vCPUs (AMD EPYC, Intel Xeon)."]}